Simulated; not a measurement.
{"formula": "LaRhH2", "space_group": "P4/mmm", "property": "optical response and colour of a metal", "method": {"name": "r²SCAN", "program": "dft", "known_error": "In our tests on 21 metals, its reflectance near 633 nm missed the measured one by 4 percentage points in the median, but by 19 to 28 in copper, TiN and AuAl₂, and in an earlier test by 38 in VN."}, "notes": ["The spectrum is that of independent particles, without local fields or spin–orbit coupling. The free electrons' damping isn't calculated, but taken as 0.1 eV. The transitions between bands are smeared by 0.1 eV, and their lifetimes, which would smooth peaks and dips, are left out.", "A reflectance is a flat surface's at normal incidence, and the colour is that of its mirror reflection in daylight. They and ε are means over polarisations. The film is free-standing and has that mean ε, and the sunlight is AM1.5G. The sphere is far smaller than the wavelength, and a value for a range is a mean over photon energy. The dip is the lowest clear local minimum from 390 to 750 nm, and its place is only rough.", "r²SCAN misplaces the f levels of La, so the transitions from or to them are unreliable.", "The lowest plasmon is taken as the first energy at which ε₁ rises through zero with an ε₂ under 2, or under 5 if that zero is sharp. The strongest peak of energy loss can lie far higher. Over 8 eV ε₁ often grazes zero, so the plasmon can be many eV wide, and another zero could have counted. Its energy hasn't been tested against measurement."], "structure": {"cell": {"a": 3.706, "c": 3.824}, "sites": [["La", "1a", 0, 0, 0], ["Rh", "1d", 0.5, 0.5, 0.5], ["H", "2e", 0, 0.5, 0.5]], "relaxed_in": "r²SCAN", "starting_structure": "a calculated one, made by putting other elements into a structure from the Materials Project or the Crystallography Open Database and relaxing it with the learned potential PET-OMat"}, "values": {"unscreened_plasma_energy_of_free_electrons_eV": 5.59, "least_unscreened_plasma_energy_over_polarisations_eV": 4.05, "polarisation_of_plasmon_and_onset": "across c", "lowest_plasmon_eV": 12.18, "interband_onset_eV": null, "reflectance_percent": {"450 nm": 37, "550 nm": 39, "633 nm": 46, "650 nm": 46}, "permittivity_at_633_nm": {"ε1": -1.7, "ε2": 12}, "dip_in_reflectance": {"wavelength_nm": 400, "reflectance_percent": 37}, "interband_ε2": {"0.5 eV": 22, "0.75 eV": 9.5, "1 eV": 5.5, "1.25 eV": 6.9, "1.5 eV": 8.6, "2 eV": 10, "3 eV": 9.3, "5 eV": 6.4}, "plasmonic_quality_−ε1/ε2_at_633_nm": 0.15, "colour_CIELAB": {"L*": 69, "a*": 2, "b*": 3, "C*": 4}, "sunlight_absorbed_by_an_opaque_piece_percent": 45, "daylight_through_a_10_nm_film_percent": 42, "width_of_hyperbolic_range_eV": 0.0, "absorption_of_a_small_sphere_in_water_um2_per_um3": {"400 to 700 nm": 22, "700 to 1350 nm": 9.8}, "mean_interband_ε2_from_800_to_2500_nm": 9.0}, "ground_state": {"method": "r²SCAN", "program": "dft", "energy_above_hull_meV_per_atom": 31, "magnetic_order": "none"}, "notes_on_the_results": {"notes": ["The free electrons' plasma energy is 5.59 eV (6.2 across c and 4.1 along c). The plasmon is given for light polarised across c, where the crystal conducts best. That polarisation's ε₁ first rises through zero at 2.03 eV, but with an ε₂ of 6.9 that is too damped to count as a plasmon. The lowest zero that is sharp, or has little loss, is the plasmon at 12.18 eV.", "Up to 8 eV, the mean ε₂ of the transitions between bands has local peaks of 12 at 1.8 eV and 5.4 at 7.0 eV. For light polarised across c, the ε₂ of the transitions between bands is already over 1 at 0.3 eV, the lowest energy that is looked at, so no onset is given. A clear window, in which it stays under 1 just above the plasmon, is looked for only where the plasmon lies under 5 eV.", "At 633 nm, by axis, ε is −0.89 + 7.3i across c and −3.3 + 21i along c. Depending on the polarisation, it reflects 40% across c and 57% along c, a contrast of 18 points by the unrounded values.", "The absorption of a small sphere of it in water has no strong, clear peak between 0.5 and 5 eV, but rises to 63 μm² per μm³ by 5 eV. The sphere's plasmon needs ε₁ near −3.5 and a small ε₂.", "From 4.39 eV to 5.40 eV, ε₁ is negative for one polarisation and positive for another, and that is the widest of several such stretches. But to count as hyperbolic it has to be larger in size than ε₂ in both, and no such range is 0.05 eV wide. Within that stretch it comes nearest at 5.26 eV, where ε is −1.9 + 6.5i across c and 1.5 + 4.9i along c."]}, "run_times": {"this_property": ["r²SCAN single point with independent-particle optics (4 atoms, 1,134 k-points, 567-point k-mesh for the optics, 51 bands, k·p interpolation between the k-points): 14 s on 4 vCPUs (AMD EPYC)."]}}